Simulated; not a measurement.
{"formula": "C12H8FeN10", "space_group": "C2/m", "property": "surface energy and band edges", "of": {"face": "(0 0 1)", "termination": "H, with N at 0.26 Å beneath it as cut"}, "method": {"name": "r²SCAN+rVV10 on a slab, with HSE06 for the band edges that are marked so", "program": "dft", "known_error": "In our tests on ten faces, ionisation energies were on average 0.4 eV off in HSE06 and 0.8 in r²SCAN, and up to 1.1 and 1.7 too low (MgO), and seven faces' affinities 0.3 and 0.4 eV off on average, and up to 0.9 and 1.2; the surface energy is untested."}, "notes": ["Layers, chains or molecules can stay where the learned potential left them, with forces under the limit, so the outer atoms' moves are unsure.", "The cut breaks no bond between nearest neighbours.", "The slab is bare and stoichiometric. A learned potential (PET-OMat) chose its cut and starting positions, from which r²SCAN+rVV10 relaxed it, with its middle held. A reconstruction may have been missed.", "The remaining notes are on the crystal's structure and ground state.", "The gap in r²SCAN+rVV10 is typically 20 to 30% too narrow, by our tests."], "caution": "Some of these results are doubtful; see the notes after them.", "values": {"surface_energy_J_per_m2": 0.14, "ionisation_energy_eV": 4.7, "electron_affinity_eV": 3.11, "ionisation_energy_hse06_eV": 5.59, "electron_affinity_hse06_eV": 2.69, "gap_at_face_eV": 1.59, "tensile_surface_stress_averaged_over_directions_N_per_m": 0.1, "outer_atoms_move_out_from_slab_middle_A": {"H": -0.06}}, "structure": {"cell": {"a": 16.373, "b": 7.068, "c": 6.186, "beta": 106.56}, "sites": [["Fe", "2a", 0, 0, 0], ["C", "4i", 0.1249, 0, 0.7529], ["C", "4i", 0.2048, 0, 0.7173], ["C", "4i", 0.2586, 0, 0.1149], ["C", "4i", 0.2746, 0, 0.9059], ["C", "8j", 0.0541, 0.3427, 0.3058], ["N", "4i", 0.114, 0, 0.9596], ["N", "4i", 0.1809, 0, 0.1418], ["N", "4i", 0.4187, 0, 0.5894], ["N", "8j", 0.0336, 0.1967, 0.2207], ["H", "4i", 0.0673, 0, 0.6141], ["H", "4i", 0.2092, 0, 0.5454], ["H", "4i", 0.3101, 0, 0.2708], ["H", "4i", 0.3393, 0, 0.895]], "relaxed_in": "r²SCAN+rVV10", "starting_structure": "a measured one from the Crystallography Open Database", "slab": {"atoms": 93, "thickness_A": 17.8, "surface_cell": {"a": 7.07, "b": 8.92, "gamma": 113.3}}}, "ground_state": {"method": "r²SCAN+rVV10", "program": "dft", "energy_above_hull_meV_per_atom": 322, "magnetic_order": "none"}, "notes_on_the_results": {"notes": ["The band edges in HSE06 rest on its gap for the crystal, of 2.90 eV. If this gap lies between the filled and the empty d levels of Fe, HSE06 may overstate it, since in pyrite it sets such levels over 1 eV farther apart than GW does (Zhang and Jiang, 2021, Front. Chem. 9, 747972).", "The remaining notes are on the crystal's structure and ground state.", "Its volume ends 12% smaller than in the measured structure from which it began. The calculation leaves out thermal and zero-point expansion.", "An atom of Fe has a shortest bond of 1.92 Å, against 2.15 in the starting structure. So it may have ended in a lower spin state than the real crystal's, and then the structure, moments and gap aren't the real one's."]}, "run_times": {"this_property": ["The learned potential PET-OMat, first guess at the structure, which DFT may not use (31 atoms): 12 s on 4 vCPUs (AMD EPYC).", "The learned potential PET-OMat, screening and relaxations of candidate slabs, 4 runs: from 5.2 min (at most 128 atoms, 1 face) to 16 min (at most 128 atoms, 12 faces) on 16 vCPUs, summing to 42 min.", "r²SCAN+rVV10 relaxation in a fixed cell, 6 runs (9 k-points, cell with vacuum): from 26 s (62 atoms, 8 steps) to 62 s (93 atoms, 16 steps) on 16 vCPUs (AMD EPYC), summing to 4.7 min.", "r²SCAN+rVV10 single point, 12 runs: from 6 s (31 atoms, 48 k-points) to 22 s (93 atoms, 12 k-points, cell with vacuum) on 16 vCPUs (AMD EPYC), summing to 2.6 min.", "r²SCAN+rVV10 single point with band energies, 5 runs: from 6 s (31 atoms, 32 k-points, bands at 1 k-point) to 39 s (93 atoms, 9 k-points, bands at 15 k-points, cell with vacuum) on 16 vCPUs (AMD EPYC), summing to 1.9 min.", "HSE06 single point with band energies (31 atoms, 32 k-points, bands at 2 k-points): 22 s on 16 vCPUs (AMD EPYC).", "HSE06 single point, 3 runs (62 atoms, 4 k-points, cell with vacuum): 29 to 42 s each on 16 vCPUs (AMD EPYC), summing to 1.8 min.", "Together these used 14 vCPU-hours.", "These runs were for 3 cuts of its faces together."]}}